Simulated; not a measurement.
{"formula": "HfO2", "space_group": "P2_1/c", "property": "point defect", "of": {"defect": "Gd on Hf's site"}, "method": {"name": "r²SCAN supercell at one k-point, searched from several starting structures in PBEsol, relaxed in VASP, given its energies by single points in our DFT code, corrected for its size, and set against HSE06's band edges, with VASP's changes of energy in a larger supercell of 144 atoms, with the 4f electrons of Gd held in the core, as many as Gd³⁺ has, but only in VASP", "program": "VASP 6.6.1 for the supercells' structures, with our DFT code for their energies, our DFT code for the band edges and the permittivity, and pydefect 0.10.1 for the correction", "known_error": "This sort of defect wasn't checked systematically, but donors' levels deeper than 0.1 eV were 0.4 eV from measured ones on average, and anion vacancies' 0.6 eV; any level at which the 4f shell of Gd gains or loses an electron is missing, and so is any charge that needs one, and localised holes were up to 0.8 eV too deep; formation energies were 0.5 eV off for Schottky and Frenkel pairs, nearly all in halides, and a like calculation of neutral oxygen vacancies was 0.8 eV off; those tests had no larger supercell. All those tests but the oxygen vacancies' had VASP's energies for the supercells, and not our DFT code's. The cells weren't relaxed again in our DFT code, which would usually change the energies only slightly. A capture's relaxation and emission peak are more sensitive to that."}, "notes": ["Charges from +1 to −1 were calculated, in a supercell of 72 atoms whose images lie 9.5 Å apart. There, at one mean-value k-point, away from Γ, VASP relaxed 26 defect structures with PBEsol, and then, with r²SCAN, the best at each charge that the defect held. A relaxation stops, often at its first step in the second functional, once it is predicted to gain under 4 meV more in the first or 8 meV in the second, and that gain is counted. One that runs out of steps may have up to 50 meV left. The size correction (after Kumagai and Oba) uses a static permittivity of 15 to 20 by axis.", "The remaining notes are on the crystal's structure and ground state.", "The gap in r²SCAN is typically 20 to 30% too narrow, by our tests."], "caution": "Some of these results are doubtful; see the notes after them.", "values": {"host_band_gap_eV": 5.69, "stable_charges": [1, 0, -1], "transition_levels": [{"charges": "+1/0", "above_valence_band_eV": null, "below_conduction_band_eV": null}, {"charges": "0/-1", "above_valence_band_eV": 0.73, "below_conduction_band_eV": 4.95, "kind": "hole localised at the defect"}], "formation_energy_with_fermi_level_at_valence_band_top_eV": {"+1": 1.55, "0": 2.14, "-1": 2.87}, "formation_energy_with_fermi_level_in_mid_gap_eV": 0.03, "growth_for_these_energies": {"favours_the_defect": "most", "chemical_potentials_from_elements_at_0_K_eV": {"Gd": -7.84, "Hf": -9.21}, "in_equilibrium_with": ["O₂ gas at 1000 K and 1 bar", "solid Gd₂Hf₂O₇ from the Materials Project"]}, "unpaired_electrons_outside_4f_shells": {"+1": 0, "0": 1, "-1": 0}, "capture_of_a_carrier": {"charge_before": 0, "captures": "electron", "zero_phonon_line_eV": 4.95, "relaxation_energy_eV": 1.04, "mean_phonon_energy_meV": 49, "huang_rhys_factor": 21.3, "classical_barrier_to_nonradiative_capture_eV": 3.7, "emission_peak_if_radiative_eV": 3.92, "emission_width_at_300_K_eV": 0.62}}, "structure": {"cell": {"a": 5.115, "b": 5.181, "c": 5.296, "beta": 99.48}, "sites": [["Hf", "4e", 0.2238, 0.0419, 0.2918], ["O", "4e", 0.0519, 0.7424, 0.5216], ["O", "4e", 0.4302, 0.1667, 0.6556]], "relaxed_in": "r²SCAN", "starting_structure": "a measured one from the Crystallography Open Database"}, "ground_state": {"method": "r²SCAN", "program": "our DFT code", "energy_above_hull_meV_per_atom": 0, "magnetic_order": "none"}, "notes_on_the_results": {"notes": ["Aligned by the mean electrostatic potential, HSE06's valence-band top lies 0.69 eV below r²SCAN's, and its conduction-band bottom 0.45 eV above r²SCAN's, whose gap is 4.55 eV with the supercell's settings. These values leave out spin–orbit coupling, which hardly changes the ground state's gap. Unless it is said below, a deep level stays put while those edges move, so its depth changes by that edge's shift.", "The formation energies and levels are from single points in our DFT code with r²SCAN, at the same k-point, on the structures that VASP relaxed: the perfect cell's and the defect's at charges of +1 and −1. The elements' energies are our DFT code's too, as the chemical potentials are. The structures, the spins, the orbitals that decide which states count, the trapped hole's binding, the changes in the larger supercell and the relaxation that follows a capture are VASP's. So are r²SCAN's own gap and band edges above, and the energy by which the perfect crystal traps a carrier, which therefore compares only roughly with the energies here. In our DFT code, Gd's seven 4f electrons are in the valence, with their spins parallel to any others.", "With r²SCAN, VASP also relaxed the states that are stable or nearly so in a larger supercell, of 144 atoms whose images lie 12.4 Å apart, and corrected them likewise. That changed their energies by +0.07 eV at +1, −0.02 eV at 0 with the hole trapped and −0.03 eV at −1. The results include those changes, while the structures, the relaxation that follows a capture and any other state's energy are the first cell's. Counting from the valence-band top, the first cell alone gave (+1/0) unsettled at 0.67 eV; (0/−1) at 0.74 eV.", "The level (+1/0) isn't settled, since if the localised hole comes out too deep, it comes out too near the valence band. The crossing (+1/−1) doesn't depend on that, and lies 0.66 eV above the valence-band top. At the level (0/−1) the hole is localised on a single O (one with 1 Gd and 2 Hf neighbours). Its energy is taken from the orbital that it empties, in the distorted cell with that orbital filled, since r²SCAN would spread it out, and moves with the valence-band top from r²SCAN to HSE06.", "At a charge of −1, it has 7 O at 2.18 to 2.36 Å, where Hf had 7 O at 2.04 to 2.25 Å. At a charge of +1, it has 7 O at 2.19 to 2.35 Å, where Hf had 7 O at 2.04 to 2.25 Å, and one O atom has moved 1.2 Å off its site. At a charge of 0 the defect has the localised hole. 65% of its orbital is on one O, with 10% on another O nearby. The first O's 2 bonds to Hf, of 1.98 to 2.07 Å, lengthen by 0.10 Å, and its bond to Gd, of 2.18 Å, lengthens by 0.09 Å.", "At a charge of 0 the defect can capture an electron from the conduction-band bottom, which frees 4.95 eV. The atoms then move, by 2.7 amu^½ Å in mass-weighted distance, and give 1.04 eV to phonons, so the emission peaks at 3.92 eV. Of that relaxation, 0.34 eV is the correction for the cell's size, mostly for the ions' polarisation beyond it. The motion and its forces are only those within the cell. By the forces that set off that motion, the phonons' mean energy is 49 meV, and so the Huang–Rhys factor is 21. That makes the band 0.53 eV wide at half its height in the cold, and 0.62 eV at 300 K. The two states' parabolas cross 3.7 eV up, which is the classical barrier to capture without light. Any error in HSE06's gap passes into these energies. Stiff modes rule the phonons' mean energy, so the Huang–Rhys factor is a lower bound. This isn't the light of a transition within Gd's own d or f shells, which wasn't calculated. In our tests in GaN, this method's emission peaks were 0.15 to 0.9 eV too low.", "In VASP the 4f electrons of Gd are held in the core, so any band edge, level or trapping that they would bring is left out.", "By this method a hole also traps itself in the perfect crystal, by 0.40 eV, so no more than the rest of its depth binds it to the defect.", "These numbers aren't settled, and are only for information. Counted from the valence-band top, the runs put the level (+1/0) at 0.59 eV.", "O₂ is taken as no richer than at 1000 K and 1 bar, and all else is at 0 K. With the Fermi level less than 2.82 eV below the conduction-band bottom its energy is below zero, so it would form until it had pushed the Fermi level back.", "The charge 0 is stable by only 0.07 eV, which is within this method's error, so it may not be stable at all. This Gd has no valence electron left to give once the defect's charge is −1, so at +1 the further holes are on the host's atoms, some of which may have formed a new bond. Only the nearest neighbours are listed, so longer bonds may be left out. HSE06 often makes so wide a gap too narrow, by a few tenths of an eV or, in the widest, by over 2 eV, so levels may lie further from one edge or both than is given, and one just inside the true gap may be missed. The edges' error also passes into the formation energies of charged states, and of those with a shallow or localised carrier."]}, "run_times": {"this_property": ["Our DFT code, r²SCAN single point, 4 runs: from 15 s (12 atoms, 72 k-points) to 96 s (72 atoms, 1 k-point, spin-polarised, charged cell) on 4 vCPUs (Intel Xeon), summing to 3.6 min.", "Our DFT code, HSE06 single point with band energies (12 atoms, 40 k-points, bands at 5 k-points): 63 s on 16 vCPUs (Intel Xeon).", "Our DFT code, r²SCAN single point with band energies (12 atoms, 126 k-points, bands at 4 k-points): 15 s on 4 vCPUs (Intel Xeon).", "Our DFT code, r²SCAN DFPT Γ-point phonons, permittivity and Born charges with their ground state (12 atoms, 72 k-points, further k-points of its own for the field's response): 29 s on 16 vCPUs (Intel Xeon).", "pydefect, finite-size charge corrections, 37 runs: 2 to 4 s each on 4 vCPUs, summing to 94 s.", "Its runs, timed or not, include those on the perfect crystal, and any on an element, but not those behind its hull of competing phases."]}}